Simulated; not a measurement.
{"material": "amorphous Sn₆₂Zn₃₈ oxide", "family": "amorphous oxide semiconductors", "design": {"base": "Zn", "second": "Sn", "second_percent": 62, "third": null, "third_percent": 0, "fourth": null, "fourth_percent": 0}, "nominal_atomic_percent": {"O": 61.83, "Sn": 23.66, "Zn": 14.5}, "method": "One cell of this glass, which learned potentials quenched from the melt and DFT then relaxed. One cell's values scatter about the glass's. Springs kept the hot anions from pairing. So fast a quench leaves more disorder than a real glass has, and the composition may really crystallise or unmix. VASP then calculated the cells in r²SCAN+rVV10 at one k-point, without spin. A cell counts as relaxed if no force is over 0.15 eV/Å. A learned potential proposes how the ions follow a strain or a field, and directions in which it slides are pinned. That can leave one cell's modulus a fifth too high. The moduli are Voigt's averages, an upper bound. Neighbours are counted within 1.32 times the cation's usual distance to its three nearest anions, and their means are over the cations. The mean bond length averages each kind of bond's median. The formation energy is from the elements' crystals and molecules, whose runs had their own cutoff and k-meshes, with no correction. The electrons' responses are plain r²SCAN's. ε∞ is from our DFT code, by perturbation theory on a 3×3×3 mesh, with the cells as VASP had relaxed them. The ions' part of κ is VASP's, with Born charges from a finite field at one k-point. The spectrum is VASP's, of independent electrons on a 3×3×3 mesh, with the empty bands raised by HSE06's shift. Tauc's line is fitted where α is 30,000 to 200,000 per cm, and no gap is given where it ends well below the cells' lowest transitions. The index is at 633 nm, from our DFT code's ε∞, with that spectrum's dispersion.", "check_against_measurements": {"summary": "Against measurements on dense films and bulk glasses of oxides and oxynitrides, this method's mean error, and its root-mean-square error in a change, were: density 1% low and 5% (45 cases); Young's modulus 18% low and 21% (29 cases); index 1% high and 3% (34 cases); dielectric constant κ 3% low and 37% (76 cases); Tauc gap 13% low and 23% (31 cases, and 1 with no value). Over amorphous materials of all sorts, they were 1% high and 2% for 50 bond lengths, and 1% high and 13% for 53 coordination numbers. No formation energy or thermal conductivity was compared. Those cases had ε∞ from VASP's finite field at one k-point, so the index and κ with our DFT code's ε∞ haven't been compared with measurements.", "properties": {"density": {"bar": "met", "least_change_taken_as_resolved": "12%"}, "Young's modulus": {"bar": "missed, with an error in a change of 21% (23% among films), against a bar of 11% and 64% for predicting no change", "least_change_taken_as_resolved": "26%"}, "refractive index": {"bar": "missed, with an error in a change of 4.1% among films, against a bar of 3.5% and 19% for predicting no change", "least_change_taken_as_resolved": "7%"}, "dielectric constant κ": {"bar": "missed, with an error in a change of 37% (45% among films), against a bar of 15% and 90% for predicting no change", "least_change_taken_as_resolved": "57%"}, "mean bond length": {"bar": "missed, with an error in a change of 2.7% among films, against a bar of 2% and 22% for predicting no change", "least_change_taken_as_resolved": "4%"}, "mean coordination number": {"bar": "missed, with an error in a change of 13% (15% among films), against a bar of 10% and 69% for predicting no change", "least_change_taken_as_resolved": "17%"}}}, "atoms_in_the_cell": {"O": 63, "Sn": 24, "Zn": 15}, "density_g_per_cm3": 6.282, "youngs_modulus_gpa": 112.935, "mean_coordination": 5.231, "mean_bond_length_angstrom": 2.036, "formation_energy_ev_per_atom": -1.714, "static_dielectric_constant": 14.535, "refractive_index": 2.114, "bulk_modulus_gpa": 122.602, "shear_modulus_gpa": 41.937, "electronic_dielectric_constant": 4.246, "hse06_gap_between_levels_at_gamma_ev": 2.421, "failures": [], "structure_from_the_learned_potential": {"cubic_cell_side_angstrom": 10.862, "positions_angstrom": {"O": [[8.406, 0.731, 8.322], [8.456, 8.083, 8.562], [9.5, 1.4, 1.177], [1.656, 2.064, 2.575], [10.236, 2.969, 8.387], [2.653, 10.055, 9.184], [1.059, 9.495, 5.823], [0.42, 3.948, 6.064], [5.998, 8.892, 5.214], [7.298, 2.485, 3.297], [2.181, 6.49, 5.623], [2.758, 9.961, 3.57], [9.619, 9.412, 10.791], [1.313, 4.664, 3.682], [10.46, 10.772, 3.361], [6.998, 5.135, 4.11], [0.237, 7.457, 9.978], [9.439, 6.878, 1.54], [1.517, 8.915, 1.121], [5.416, 10.074, 8.722], [4.859, 5.804, 5.694], [2.338, 2.793, 0.113], [3.064, 4.456, 7.22], [5.212, 2.543, 1.369], [3.433, 0.036, 6.37], [0.533, 7.785, 3.906], [10.093, 2.888, 3.519], [1.054, 0.56, 10.708], [7.518, 6.273, 6.737], [6.489, 4.881, 1.049], [8.578, 8.247, 4.086], [6.086, 0.708, 6.807], [3.945, 7.751, 0.378], [7.295, 2.83, 9.753], [1.082, 4.997, 9.176], [4.069, 4.268, 3.114], [7.608, 10.773, 2.48], [10.348, 6.716, 6.624], [10.401, 3.853, 0.579], [0.263, 1.302, 6.14], [3.789, 0.176, 0.845], [5.26, 0.88, 3.802], [2.091, 1.738, 8.273], [8.85, 5.677, 9.433], [7.755, 3.076, 6.462], [5.447, 3.275, 5.295], [1.573, 5.972, 1.331], [6.725, 0.309, 10.844], [9.079, 9.513, 6.265], [6.981, 7.344, 10.571], [5.955, 4.849, 8.401], [5.351, 9.507, 2.183], [6.397, 7.25, 2.712], [4.092, 5.047, 10.718], [8.508, 0.988, 5.157], [0.16, 10.129, 8.378], [3.513, 7.451, 3.292], [9.72, 5.511, 3.82], [5.251, 7.532, 8.093], [2.718, 2.33, 5.118], [2.732, 7.2, 8.827], [4.747, 2.044, 9.451], [3.636, 8.339, 6.348]], "Sn": [[6.034, 3.927, 2.761], [6.475, 0.996, 8.948], [6.601, 1.665, 5.136], [1.328, 3.541, 7.854], [2.99, 1.09, 10.05], [5.601, 3.804, 10.253], [2.371, 6.034, 10.387], [5.083, 9.736, 6.77], [8.195, 6.537, 3.144], [2.376, 8.381, 4.78], [3.635, 6.456, 7.198], [0.362, 5.801, 5.129], [9.0, 1.271, 3.139], [0.93, 2.636, 4.448], [1.616, 0.018, 7.222], [6.551, 4.678, 6.196], [3.425, 9.156, 1.81], [0.77, 9.483, 10.18], [5.7, 0.559, 1.731], [0.495, 2.127, 0.909], [9.322, 1.899, 6.927], [9.035, 7.484, 10.514], [10.217, 9.405, 4.687], [6.956, 6.624, 8.667]], "Zn": [[3.465, 0.662, 4.481], [10.591, 6.247, 8.439], [2.793, 5.694, 2.828], [8.486, 10.759, 0.543], [5.598, 6.776, 0.943], [4.188, 8.652, 9.477], [9.133, 9.826, 8.16], [8.656, 7.692, 6.355], [9.092, 3.74, 9.914], [0.437, 7.521, 1.92], [3.645, 4.004, 5.323], [3.265, 2.935, 1.843], [10.591, 4.62, 2.304], [5.253, 7.233, 4.386], [6.854, 9.266, 3.505]]}}, "structure_relaxed_by_dft": {"cubic_cell_side_angstrom": 10.854, "positions_angstrom": {"O": [[8.402, 0.735, 8.325], [8.452, 8.084, 8.558], [9.483, 1.407, 1.167], [1.644, 2.069, 2.569], [10.236, 2.952, 8.394], [2.656, 10.04, 9.177], [1.061, 9.492, 5.82], [0.409, 3.947, 6.067], [6.043, 8.872, 5.24], [7.285, 2.481, 3.283], [2.158, 6.499, 5.653], [2.756, 9.958, 3.572], [9.629, 9.383, 10.824], [1.327, 4.659, 3.697], [10.46, 10.78, 3.354], [7.003, 5.114, 4.112], [0.249, 7.443, 9.961], [9.428, 6.852, 1.533], [1.522, 8.902, 1.118], [5.418, 10.066, 8.729], [4.851, 5.788, 5.688], [2.329, 2.796, 0.1], [3.062, 4.445, 7.223], [5.207, 2.539, 1.366], [3.441, 0.027, 6.379], [0.535, 7.783, 3.904], [10.08, 2.897, 3.509], [1.052, 0.55, 10.706], [7.511, 6.264, 6.73], [6.48, 4.883, 1.039], [8.586, 8.228, 4.081], [6.088, 0.704, 6.807], [3.938, 7.744, 0.385], [7.279, 2.837, 9.739], [1.068, 4.998, 9.157], [4.07, 4.262, 3.118], [7.61, 10.762, 2.478], [10.302, 6.729, 6.598], [10.391, 3.858, 0.562], [0.266, 1.295, 6.136], [3.788, 0.177, 0.848], [5.265, 0.863, 3.802], [2.09, 1.731, 8.268], [8.838, 5.671, 9.416], [7.763, 3.085, 6.462], [5.439, 3.256, 5.311], [1.556, 5.957, 1.339], [6.723, 0.312, 10.836], [9.061, 9.533, 6.241], [6.977, 7.337, 10.568], [5.935, 4.853, 8.394], [5.35, 9.493, 2.187], [6.392, 7.242, 2.725], [4.065, 5.039, 10.702], [8.513, 1.001, 5.147], [0.156, 10.122, 8.375], [3.509, 7.447, 3.291], [9.723, 5.503, 3.808], [5.253, 7.532, 8.084], [2.707, 2.321, 5.118], [2.736, 7.198, 8.82], [4.738, 2.046, 9.437], [3.664, 8.322, 6.315]], "Sn": [[6.028, 3.929, 2.75], [6.469, 1.002, 8.942], [6.601, 1.659, 5.134], [1.329, 3.533, 7.851], [2.989, 1.086, 10.041], [5.582, 3.808, 10.241], [2.342, 6.031, 10.376], [5.088, 9.719, 6.777], [8.19, 6.52, 3.139], [2.372, 8.372, 4.779], [3.632, 6.444, 7.196], [0.354, 5.796, 5.131], [8.99, 1.283, 3.129], [0.922, 2.642, 4.441], [1.618, 0.017, 7.218], [6.541, 4.668, 6.199], [3.421, 9.153, 1.813], [0.773, 9.47, 10.171], [5.702, 0.556, 1.728], [0.489, 2.128, 0.898], [9.319, 1.897, 6.928], [9.034, 7.467, 10.503], [10.216, 9.407, 4.677], [6.957, 6.624, 8.658]], "Zn": [[3.469, 0.665, 4.486], [10.57, 6.245, 8.404], [2.799, 5.688, 2.823], [8.489, 10.741, 0.536], [5.592, 6.796, 0.956], [4.2, 8.638, 9.483], [9.121, 9.818, 8.139], [8.595, 7.712, 6.295], [9.079, 3.736, 9.9], [0.428, 7.526, 1.928], [3.642, 3.995, 5.316], [3.262, 2.919, 1.842], [10.615, 4.646, 2.276], [5.247, 7.231, 4.395], [6.853, 9.266, 3.515]]}}, "run_times": ["melt and quench on the learned potential PET-MAD-S 1.6, 5 runs (100 to 102 atoms): 2,978 to 4,493 s each on 16 vCPUs (AMD EPYC, Intel Xeon).", "r²SCAN response to a field in our DFT code, 4 runs (100 to 102 atoms): 28 to 34 s each on one H100."]}